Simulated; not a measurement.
{"formula": "NiMnTaO6", "space_group": "P4_2nm", "property": "orbital make-up of the electronic states", "method": {"name": "r²SCAN+U (U = 2.4 eV on Ni and 1.7 eV on Mn), with Löwdin's projections of the states", "program": "our DFT code", "known_error": "In our tests on eleven compounds of Cr to Ni, VASP's U, which acts on other orbitals than our DFT code's, gave the d states 1 to 9 points more of the valence edge, in one made the lowest empty state another band's, and moved the d states' centre up by up to 0.4 eV and the anion's p down by up to 0.6 in the five where those were compared, while another choice of orbitals often changes a share by 10 to 60% of itself."}, "notes": ["Our DFT code projects the states on free atoms' orbitals, made orthogonal by Löwdin's method, and our own script averages over energy, so counts and shares are approximate.", "A shell's centre is the mean energy of the middle 80% of its filled states, over all its element's atoms, and its marks are the means around their 10% and 90% points. Its count includes its share of the bonds, so a formally empty shell has one too.", "What a shell has below the lowest energy that is counted, as in the 2s bands of N, O and F, is left out, so its count can be short.", "Energies are from the Fermi level, and states are counted down to −12 eV. A shell may have gaps between its marks, so its centre is a mean and needn't be a level. Weight in a distant band can pull a mark far out, and the centre too.", "The U lowers the filled states of the shell that it acts on and raises the empty ones, so these figures depend on its size.", "Densities of states are of both spins, and are converged to about 5%, except beside narrow peaks and in dips. Those at the Fermi level are averaged over about 0.1 eV, so beside a steep edge they take in its tail.", "The rest of the states lies in shells that aren't named, such as most elements' outer s, or in no orbital, as between the atoms. Most metals' empty p shells aren't projected on, so their neighbours' counts and shares take in part of that weight.", "These states are calculated without spin–orbit coupling, which would split Ta 5d.", "The remaining notes are on the crystal's structure and ground state.", "r²SCAN+U can choose the wrong magnetic order, or give one to a crystal that really has none."], "caution": "The crystal's structure or ground state is in some doubt; see the notes after the results.", "structure": {"cell": {"a": 4.574, "c": 8.8}, "sites": [["Ni", "2a", 0, 0, 0], ["Mn", "2a", 0, 0, 0.334], ["Ta", "2a", 0, 0, 0.6673], ["O", "4c", 0.1908, 0.1908, 0.4942], ["O", "4c", 0.1894, 0.1894, 0.1677], ["O", "4c", 0.2038, 0.2038, 0.8325]], "relaxed_in": "r²SCAN+U (U = 2.4 eV on Ni and 1.7 eV on Mn)", "starting_structure": "a calculated one from the Alexandria database"}, "values": {"filled_shells": {"Ni 3d": {"electrons_per_atom": 8.0, "centre_eV": -3.43, "lower_mark_eV": -5.7, "upper_mark_eV": -1.2}, "Mn 3d": {"electrons_per_atom": 4.7, "centre_eV": -4.17, "lower_mark_eV": -6.1, "upper_mark_eV": -1.4}, "Ta 5d": {"electrons_per_atom": 2.3, "centre_eV": -4.2, "lower_mark_eV": -6.2, "upper_mark_eV": -1.7}, "O 2p": {"electrons_per_atom": 4.9, "centre_eV": -3.08, "lower_mark_eV": -5.8, "upper_mark_eV": -0.7}}, "states_at_the_fermi_level_per_eV_per_atom": 0.048, "mean_states_per_eV_per_atom_in_ranges_from_the_fermi_level": {"−1.5 to 0 eV": 0.71, "−0.3 to 0 eV": 0.28, "0 to 0.3 eV": 0.083, "0 to 1.5 eV": 0.074}, "shares_at_the_fermi_level_percent": {"O 2p": 70, "Ni 3d": 19, "Mn 3d": 5, "Ta 5d": 2, "the rest": 4}, "states_at_the_fermi_level_per_eV_per_atom_of_its_element": {"Ni 3d": 0.084, "Mn 3d": 0.022, "Ta 5d": 0.008, "O 2p": 0.051}}, "ground_state": {"method": "r²SCAN+U", "program": "our DFT code", "energy_above_hull_meV_per_atom": 92, "magnetic_order": "ferromagnetic", "kind_of_order_is_decided_in_this_method": false}, "notes_on_the_results": {"notes": ["Within 1.5 eV of the Fermi level the density of states, per eV and atom and averaged over about 0.1 eV, is highest (1.08) at −1.00 eV. Unaveraged, it is under 0.002, as in a gap or a very light band, from about +0.78 to +1.48 eV.", "The remaining notes are on the crystal's structure and ground state.", "The magnetic order is undecided, since the lowest states are too close to rank with confidence.", "The gap depends on the order: in r²SCAN+U and on the same k-points, another state, with opposed spins and no net moment, has a gap of 0.51 eV.", "The electrons with a U may settle in several states, and this is the lowest that a search found in this cell.", "The crystal comes out as a metal with its U, which suits insulators: a U favours moments, and an order of charges or orbitals that would open a gap can be missed."]}, "run_times": {"this_property": ["Our DFT code, r²SCAN+U single point with density of states (18 atoms, 256 k-points, 1,568-point k-mesh for the density of states, spin-polarised): 2.7 min on 16 vCPUs (Intel Xeon)."]}}